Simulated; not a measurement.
{"formula": "CeTh5N6", "space_group": "C2/m", "property": "magnetic ground state among collinear orders", "method": {"name": "r²SCAN", "program": "dft", "known_error": "On compounds of Ce, Yb and the actinides in our tests, it told rightly whether a magnet has a net moment or is an antiferromagnet in 29 of 41, and gave moments to 30 of 43 that have no magnetic order. Its competing phases and elements may have used any of our builds. Put on one zero, their energies agreed within 0.13 meV per atom in nine of ten, but about one magnetic run in fifty ended in another state."}, "notes": ["The moments are spins alone, and a site's is that within a sphere whose radius is about 0.4 of its atom's shortest bond.", "The values with spin–orbit coupling rest on a further run, with no atom moved and the spins started along c. All the others leave it out. A small change in Ce's spin doesn't show that the coupling matters little.", "r²SCAN leaves the 4f electron of trivalent Ce at the Fermi level, which can make an insulator a metal. A partly filled 4f shell has several states in r²SCAN, and a calculation can end in one that is up to 0.1 eV per atom above the lowest.", "r²SCAN can give a metal moments that are too large, or that the real one lacks, and can choose the wrong order.", "The moment on Ce is the spin alone, without the orbital moment, which opposes the spin and is usually larger."], "caution": "Some of these results are doubtful; see the notes after them.", "structure": {"cell": {"a": 6.321, "b": 10.944, "c": 6.322, "beta": 109.44}, "sites": [["Ce", "2a", 0, 0, 0], ["Th", "2d", 0, 0.5, 0.5], ["Th", "4g", 0, 0.333, 0], ["Th", "4h", 0, 0.1652, 0.5], ["N", "4i", 0.2548, 0, 0.7487], ["N", "8j", 0.2536, 0.1692, 0.2527]], "relaxed_in": "r²SCAN", "starting_structure": "a calculated one from the Alexandria database"}, "values": {"magnetic_order": "antiferromagnetic", "kind_of_order_is_decided_in_this_method": false, "net_moment_μB_per_formula_unit": 0.0, "site_moments_μB": {"Ce": [0.7, -0.7]}, "with_spin_orbit": {"sizes_of_spin_moments_μB": {"Ce": 0.67}}, "without_it_on_the_same_k_points": {"sizes_of_spin_moments_μB": {"Ce": 0.69}}, "list_of_orders": [{"order": "the ground state's order (spins opposed in 3/4 of the Ce–Ce pairs at 6.32 Å and all at 7.29 Å)", "energy_meV_per_magnetic_atom": -1.0}, {"order": "parallel spins", "energy_meV_per_magnetic_atom": 0}, {"order": "spins opposed in 3/4 of the Ce–Ce pairs at 6.32 Å and none at 7.29 Å", "energy_meV_per_magnetic_atom": 0.7}, {"order": "spins opposed in half of the Ce–Ce pairs at 6.32 Å and all at 7.29 Å", "energy_meV_per_magnetic_atom": 1.0}]}, "ground_state": {"method": "r²SCAN", "program": "dft", "energy_above_hull_meV_per_atom": 0}, "notes_on_the_results": {"notes": ["By their coarse meshes of k-points, the list's energies can be several meV off.", "The magnetic order is undecided, since the lowest states are too close to rank with confidence. One of them has a net moment of 0.9 μB per formula unit, and the values are for another. Spins are opposed in 3/4 of the Ce–Ce pairs at 6.32 Å and in all at 7.30 Å. With its spins parallel, the net moment is 0.94 μB per formula unit, which counts the spin outside the spheres too.", "This is the lowest state found from seven collinear starts. The list's distances and energies, per Ce, are from rougher runs with fewer k-points, on the structure relaxed from parallel spins. With the two compared states relaxed and with the full k-points, this state lies 1.9 meV per Ce below parallel spins. The list leaves out further states, from +2.0 up."]}}